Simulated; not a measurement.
{"reaction": "LaF3 + H2O → LaF2(OH) + HF", "what": "Exchange of F in lanthanum trifluoride with H2O, in the gas", "ligands": {"OH": "hydroxo"}, "about": "Each species is calculated as one uncharged molecule in vacuum, in its lowest form found, whatever its form in a real solid, liquid or vapour. Molecules are chosen to fill series, and some have never been made.", "series": ["Exchange of F in MF3 with H2O, in the gas", "Exchange of X in LaX3 with H2O, in the gas"], "method": {"program": "The DFT code, in Gaussian basis sets, with all electrons and scalar relativity (X2C).", "structures": "Shapes, conformers and spins were searched with the learned potential OrbMol-v2. The lowest few of each spin were then relaxed in PBE0-D3(BJ), which also gave the harmonic vibrations. That used x2c-TZVPPall on C and H, and the energies' basis on other atoms.", "energies": "Single points on those structures, each with a search for lower electronic states, in x2c-TZVPPall (quadruple zeta from K on) with added diffuse functions, and with no counterpoise correction. Open shells are unrestricted, and so is a singlet where that lowers it. Each species has the spin that is lowest in ωB97M-V, which is the main method. ωB97M(2) is a double hybrid.", "CCSD(T)": "On restricted Hartree–Fock orbitals, in x2c-TZVPPall, plus MP2's change on going to x2c-QZVPPall with added diffuse functions. Hf to Hg instead have cc-pwCVTZ-PP and cc-pwCVQZ-PP, with core potentials. The valence is correlated, with any shells just under it, and the rest is frozen. It isn't extrapolated to a complete basis.", "thermal_terms": "An ideal gas at 1 bar, of rigid rotors with PBE0-D3(BJ)'s unscaled harmonic vibrations. The entropy of modes under about 100 cm⁻¹ is damped by Grimme's formula. Only one conformer counts, so entropies and free energies of floppy molecules are rough. All the methods share these terms, and the spin–orbit shift.", "charges_and_bond_orders": "Intrinsic charges and spin populations come from the DFT code's own form of intrinsic atomic orbitals, and bond orders are Wiberg–Mayer indices in similar orbitals.", "spin_orbit_coupling": "Its shift is that of self-consistent two-component PBE0, in a triple-zeta basis with spin–orbit core potentials on heavy atoms. A light degenerate radical has its first-order lowering instead, and a free F, Cl or Br atom has its hydride's shift plus that lowering (an atom's from the DFT code's built-in PBE atom)."}, "check_against_measurements": "This reaction counts as unchecked, as the check had too few cases like it. On 30 measured exchange enthalpies (nearly all the mean, per ligand, of replacing all of a centre's halides, methyls or hydrides with HF or water), ωB97M-V is off by a mean of 5 kJ/mol (11%), and passes the marks that were set beforehand.", "check_of_the_search": "Of 139 random reactions that were searched again, with 2.5 times the effort and other random starts, 0 of 263 species and 2 of 32 saddles came out over 4 kJ/mol lower. The largest fall in a barrier was 41 kJ/mol (13%). The reaction enthalpies moved by a mean of 0.1 kJ/mol (0.04%). That leaves out 1 whose repeat hadn't ended.", "products_less_reactants": {"enthalpy_at_298_K_kJ_per_mol": {"ωB97M-V": 61.2, "PBE0-D3(BJ)": 61.4, "r²SCAN-D4": 65.3, "ωB97M(2)": 59.9, "CCSD(T)": 55.7}, "agreement": "The 5 values agree on its sign. They span 10 kJ/mol, or 16% of ωB97M-V's.", "its_parts_kJ_per_mol": {"ωB97M-V electronic energy": 64.6, "spin–orbit shift": 0.0, "PBE0-D3(BJ) zero-point energy": -4.3, "heating to 298 K": 0.9}, "PBE0-D3(BJ)_entropy_at_298_K_J_per_mol_K": 6, "ωB97M-V_Gibbs_energy_at_1_bar_kJ_per_mol": {"298 K": 59, "500 K": 58, "700 K": 55}, "D3(BJ)_dispersion's_part_of_PBE0's_value_kJ_per_mol": -1.0}, "barrier": {"path": "One step, in the reactant's spin, in which one molecule of the co-reactant binds to the centre, and passes a hydrogen to the leaving ligand's donor atom. No other mechanism was searched, and one may be faster. Any complex of the two reactants isn't calculated here. Where a Lewis acid meets a base such as NH3 or H2O, the barrier from their complex can be higher by 100 kJ/mol or more.", "no_result": "The search ended on a saddle point, at 19 kJ/mol from the separate reactants in ωB97M-V's enthalpy, but there the moving hydrogen is 3.9 Å from the O that it leaves or joins, with almost no bond to it. So that is the top of a whole molecule's turning or parting, and isn't taken as this step's barrier. The transfer itself may have no saddle, or one that was missed."}, "species": [{"species": "LaF3", "name": "lanthanum trifluoride", "formula": "F3La", "spin": "singlet", "starts_relaxed": {"by the learned potential": 16, "by DFT, until clearly higher": 3}, "in_PBE0-D3(BJ)": {"bonds_to_the_centre": [{"ligand": "F", "count": 3, "distances_Å": {"La–F": 2.101}, "bond_order": 0.87, "relaxed_force_constant_N_per_m": 248, "ligand's_intrinsic_charge_e": -0.52}], "angles_degrees": {"F–La–F": [115]}, "centre's_charge_e": {"intrinsic": 1.55, "Bader": 2.28}, "dipole_moment_D": 3.73, "highest_filled_level_eV": -9.97, "orbital_gap_eV": 8.17, "zero_point_energy_kJ_per_mol": 11.1, "entropy_at_298_K_J_per_mol_K": 324, "strongest_harmonic_infrared_bands_[cm⁻¹,km/mol]": [[122, 30], [504, 512], [538, 19]], "atoms_Å": "La 0.000 0.000 0.000; F -0.159 -0.435 -2.050; F 1.766 0.985 0.571; F -0.624 -1.537 1.290"}}, {"species": "H2O", "name": "water", "formula": "H2O", "smiles": "O", "spin": "singlet"}, {"species": "LaF2(OH)", "name": "difluoro(hydroxo)lanthanum", "formula": "HF2LaO", "spin": "singlet", "starts_relaxed": {"by the learned potential": 24, "by DFT, until clearly higher": 3}, "in_PBE0-D3(BJ)": {"bonds_to_the_centre": [{"ligand": "F", "count": 2, "distances_Å": {"La–F": 2.112}, "bond_order": 0.84, "relaxed_force_constant_N_per_m": 237, "ligand's_intrinsic_charge_e": -0.53}, {"ligand": "OH", "count": 1, "distances_Å": {"La–O": 2.126}, "bond_order": 1.06, "relaxed_force_constant_N_per_m": 257, "ligand's_intrinsic_charge_e": -0.42}], "angles_degrees": {"F–La–F": [115], "F–La–O": [116]}, "centre's_charge_e": {"intrinsic": 1.48, "Bader": 2.26}, "dipole_moment_D": 3.62, "highest_filled_level_eV": -8.51, "orbital_gap_eV": 6.95, "zero_point_energy_kJ_per_mol": 38.7, "entropy_at_298_K_J_per_mol_K": 345, "strongest_harmonic_infrared_bands_[cm⁻¹,km/mol]": [[242, 142], [388, 163], [494, 250], [507, 214], [3964, 107]], "atoms_Å": "La 0.000 0.000 0.000; F -0.369 1.320 -1.607; F 2.035 -0.227 0.519; O -1.354 0.139 1.633; H -1.898 0.338 2.391"}}, {"species": "HF", "name": "hydrogen fluoride", "formula": "HF", "smiles": "F", "spin": "singlet"}], "run_times": ["search over shapes, conformers and spins, with the learned potential OrbMol-v2, 4 runs (2 to 5 atoms): 10 to 26 s each on 4 vCPUs (AMD EPYC).", "PBE0-D3(BJ) relaxations and vibrations, in the DFT code, 4 runs (2 to 5 atoms): 4 to 253 s each on 4 vCPUs (AMD EPYC).", "single points in four functionals, with PBE0's charges and bond orders, in the DFT code, 5 runs (2 to 7 atoms): 9 to 98 s each on 4 vCPUs (AMD EPYC).", "PBE0 single points without and with spin–orbit coupling, in the DFT code, 5 runs (2 to 7 atoms): 3 to 10 s each on 4 vCPUs (AMD EPYC).", "CCSD(T) in a triple-zeta basis, and MP2 in a quadruple-zeta one, in the DFT code, 2 runs (4 to 5 atoms): 15 to 41 s each on 8 vCPUs (AMD EPYC).", "CCSD(T) in a triple-zeta basis, and MP2 in a quadruple-zeta one, in the DFT code, 2 runs (2 to 3 atoms): 3 s each on 4 vCPUs (AMD EPYC).", "search for the saddle point, with the learned potential OrbMol-v2 (7 atoms): 191 s on 4 vCPUs (AMD EPYC).", "PBE0-D3(BJ) saddle search and vibrations, in the DFT code (7 atoms): 560 s on 4 vCPUs (AMD EPYC).", "CCSD(T) in a triple-zeta basis, and MP2 in a quadruple-zeta one, in the DFT code (7 atoms): 57 s on 16 vCPUs (AMD EPYC)."]}